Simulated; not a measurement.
{"formula": "Hg3AsS4Cl", "space_group": "P6_3mc", "property": "an insulator's gap by self-consistent GW, the same whatever the starting functional", "method": {"name": "QSGW, starting from the crystal as relaxed in r²SCAN", "program": "VASP 6.6.1; our DFT code", "as_run": ["QSGW, by VASP on top of our DFT code's G₀W₀, on the structure that r²SCAN relaxed in our DFT code, without spin–orbit coupling or phonons. Starting from HSE06, the levels and orbitals are iterated in both G and the screening."], "by_quantity": ["band gap, least direct gap: QSGW"], "in_general": "Quasiparticle self-consistent GW iterates the levels and orbitals until they reproduce themselves, so it doesn't depend on the starting functional. Its screening lacks the attraction between electrons and holes and is too weak, so its gaps were 0.55 eV wider than measured ones on average over 154 crystals (Großmann and colleagues, 2025). Spin–orbit coupling and phonons, which both narrow gaps, are left out. Our DFT code calculates the first step and VASP the further cycles. Our own scripts extrapolate the first step in plane waves and k-points, add the cycles' change, corrected for their coarse mesh, and interpolate onto denser bands."}, "notes": ["QSGW, by VASP on top of our DFT code's G₀W₀, on the structure that r²SCAN relaxed in our DFT code, without spin–orbit coupling or phonons. Starting from HSE06, the levels and orbitals are iterated in both G and the screening."], "structure": {"cell": {"a": 7.511, "c": 9.263}, "sites": [["Hg", "6c", 0.4967, 0.5033, 0], ["As", "2a", 0, 0, 0.0166], ["S", "2b", "1/3", "2/3", 0.1349], ["S", "6c", 0.1487, 0.8513, 0.3853], ["Cl", "2b", "1/3", "2/3", 0.7115]], "relaxed_in": "r²SCAN", "starting_structure": "a measured one from the Crystallography Open Database"}, "values": {"band_gap_by_QSGW_in_eV": 3.03, "least_direct_gap_by_QSGW_in_eV": 3.49}, "notes_on_the_results": {"notes": ["Band gap by QSGW: 3.03 eV, indirect, from K to a point near k = (0, 0, 0.25). The least direct gap is 3.49 eV, at Γ. Here k is in the reciprocal axes of the conventional cell.", "Between the two edge states HSE06 gives a gap of 2.33 eV, one step of GW from it gives 2.85 and QSGW gives 3.03.", "Spin–orbit coupling changes r²SCAN's gap by under 0.02 eV, which isn't included."], "on_the_method": {"caveats": ["The numerical error is about ±0.16 eV, its largest part from interpolating between the mesh's k-points."], "uncertainty_of_the_calculation": {"band gap": "0.16 eV"}}}, "run_times": {"this_calculation": ["Our DFT code, G₀W₀@HSE06 quasiparticle energies with their ground state, 2 runs (18 atoms, 1,134 bands, 100 eV screening cutoff): 89 s (2×2×2 k-mesh) and 4.6 min (18 k-points) on 16 vCPUs (Intel Xeon).", "Our DFT code, G₀W₀@r²SCAN quasiparticle energies with their ground state, 3 runs (18 atoms, 1 k-point): from 14 s (1,134 bands, 100 eV screening cutoff) to 46 s (2,284 bands, 165 eV screening cutoff) on 4 vCPUs (AMD EPYC), summing to 82 s.", "Our DFT code, G₀W₀@r²SCAN quasiparticle energies with their ground state (18 atoms, 1 k-point, 4,414 bands, 260 eV screening cutoff): 89 s on 16 vCPUs (AMD EPYC).", "Our DFT code, r²SCAN single point with band energies, 2 runs (18 atoms, 3×3×3 k-mesh): 11 s (bands at 3 k-points) and 14 s (bands at 4 k-points) on 4 vCPUs (AMD EPYC).", "Our DFT code, r²SCAN+SOC single point with band energies (18 atoms, 3×3×3 k-mesh, with a search for the band edges over many further k-points): 33 s on 16 vCPUs (AMD EPYC)."]}}